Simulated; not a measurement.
{"formula": "TbDyCu2O2Se2", "space_group": "P4mm", "property": "effective masses", "method": {"name": "r²SCAN without spin–orbit coupling or phonons, as the bare bands' conductivity masses, averaged over each edge's carriers at 300 K", "program": "Our DFT code and BoltzTraP2 26.3.1", "known_error": "We have no test with 4f electrons in the core, and in our tests against HSE06 with spin–orbit coupling, r²SCAN's mean masses were 8% off for the electrons of 12 semiconductors and 13% off for the holes of nine, which were mostly too light."}, "notes": ["A carrier's mass is the harmonic mean over directions.", "The distance to the next band is the least at one k-point, among the states within 0.1 eV of the edge.", "Real 4f levels, which are left out, can lie within the gap, and then take the place of a band edge.", "The remaining notes are on the crystal's structure and ground state.", "Tb and Dy are calculated as trivalent, with their 4f electrons held in the core, so those moments and levels are left out. Their PAW files are pslibrary's, regenerated with an added f projector that was set by agreement with VASP.", "Tb's filled 4f level can really lie above the anions' bands, and narrow the gap greatly.", "r²SCAN puts Cu's and Ag's filled d levels too high, so such a compound's gap is typically 0.6 to 1.1 eV too narrow, and can close."], "structure": {"cell": {"a": 3.87, "c": 8.729}, "sites": [["Tb", "1a", 0, 0, 0], ["Dy", "1b", 0.5, 0.5, 0.2581], ["Cu", "2c", 0.5, 0, 0.6292], ["O", "2c", 0.5, 0, 0.1307], ["Se", "1a", 0, 0, 0.4479], ["Se", "1b", 0.5, 0.5, 0.8112]], "relaxed_in": "r²SCAN", "starting_structure": "a calculated one from the Open Quantum Materials Database"}, "values": {"electron_mass_mₑ": 0.28, "electron_masses_by_direction_mₑ": {"in the ab plane": 0.24, "along c": 0.4}, "electron_density_of_states_mass_mₑ": 0.27, "effective_density_of_conduction_states_at_300_K_per_cm3": 3.6e+18, "conduction_bottom_at": "Γ", "distance_to_the_next_conduction_band_eV": 0.55, "hole_mass_mₑ": 0.84, "hole_masses_by_direction_mₑ": {"in the ab plane": 0.62, "along c": 2.9}, "hole_density_of_states_mass_mₑ": 2.4, "effective_density_of_valence_states_at_300_K_per_cm3": 9.6e+19, "valence_top_at": "Γ", "distance_to_the_next_valence_band_eV": 0.0}, "ground_state": {"method": "r²SCAN", "program": "our DFT code", "energy_above_hull_meV_per_atom": 8, "magnetic_order_without_4f_moments": "none"}, "notes_on_the_results": {"notes": ["Two bands meet at the valence top, to within 5 meV."]}, "run_times": {"this_property": ["Our DFT code, r²SCAN single point with band energies, 3 runs (8 atoms, 72 k-points): from 7 s (bands at 1 k-point) to 27 s (bands at 114 k-points) on 4 vCPUs (Intel Xeon), summing to 53 s.", "Our DFT code, r²SCAN single point with band energies, 4 runs (8 atoms, 72 k-points): from 14 s (bands at 320 k-points) to 29 s (bands at 249 k-points) on 16 vCPUs (Intel Xeon), summing to 81 s.", "BoltzTraP2, band interpolation and Boltzmann transport (8 atoms, 3 bands, 637 irreducible k-points): 25 s on 4 vCPUs (Intel Xeon).", "Together these used 27 vCPU-minutes."]}}